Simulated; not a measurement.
{"formula": "Y5MgIn3", "space_group": "P6_3/mcm", "property": "magnetic ground state among collinear orders", "method": {"name": "r²SCAN", "program": "dft", "known_error": "On metals with no moment on V to Ni or in an f shell in our tests, it told rightly whether a magnet has a net moment or is an antiferromagnet in 4 of 7, gave moments to 7 of 18 that have no magnetic order, and made weak magnets' moments several times too large. Its competing phases and elements may have used any of our builds. Put on one zero, their energies agreed within 0.13 meV per atom in nine of ten, but about one magnetic run in fifty ended in another state."}, "notes": ["The moments are spins alone, and a site's is that within a sphere whose radius is about 0.4 of its atom's shortest bond.", "A label such as Y1 counts that element's sites, in the structure's order.", "The polarisation is averaged over about 0.1 eV."], "caution": "Some of these results are doubtful; see the notes after them.", "values": {"magnetic_order": "ferromagnetic", "kind_of_order_is_decided_in_this_method": false, "net_moment_μB_per_formula_unit": 1.08, "magnetisation_T": 0.051, "site_moments_μB": {"Y1": 0.17, "Y2": 0.08}, "spin_polarisation_at_fermi_level_percent": 30, "list_of_orders": [{"order": "parallel spins", "energy_meV_per_magnetic_atom": 0}, {"order": "spins opposed in none of the Y1–Y1 pairs at 3.32 Å and 1/3 at 5.36 Å", "energy_meV_per_magnetic_atom": 3.1}, {"order": "spins opposed in half of the Y1–Y1 pairs at 3.32 Å and none at 5.36 Å", "energy_meV_per_magnetic_atom": 4.0}, {"order": "no moments", "energy_meV_per_magnetic_atom": 13.0}]}, "structure": {"cell": {"a": 9.284, "c": 6.649}, "sites": [["Y", "4d", "1/3", "2/3", 0], ["Y", "6g", 0.3004, 0, 0.25], ["Mg", "2b", 0, 0, 0], ["In", "6g", 0.6395, 0, 0.25]], "relaxed_in": "r²SCAN", "starting_structure": "a calculated one from the Open Quantum Materials Database"}, "ground_state": {"method": "r²SCAN", "program": "dft", "energy_above_hull_meV_per_atom": 9}, "notes_on_the_results": {"notes": ["By their coarse meshes of k-points, the list's energies can be several meV off.", "The magnetic order is undecided, since the lowest states are too close to rank with confidence. One of them has opposed spins and no net moment, and the values are for another. DFT often gives a metal weak moments that the real one lacks, so this one's may not be real.", "This is the lowest state found from 14 collinear starts. The list's distances and energies, per magnetic atom, are from rougher runs with fewer k-points, on the structure relaxed from parallel spins. With the two compared states relaxed and with the full k-points, the best other state (spins opposed in half of the pairs at 3.32 Å and none at 5.36 Å) lies 0.2 meV per magnetic atom higher. The atoms that count as magnetic here are 2/5 of the Y."]}}